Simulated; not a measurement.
{"formula": "La6CoTe2", "space_group": "P-62m", "property": "orbital make-up of the electronic states", "method": {"name": "r²SCAN+rVV10, with Löwdin's projections of the states", "program": "our DFT code", "known_error": "In our tests on 61 crystals, our DFT code and VASP agreed within 0.05 eV on a centre and 1 point on a share nine times in ten, but another choice of orbitals often changes a share by 10 to 60% of itself, and typically moves a centre by 0.1 eV, or by 0.3 for an early metal's d and 0.7 for a metal's p."}, "notes": ["Our DFT code projects the states on free atoms' orbitals, made orthogonal by Löwdin's method, and our own script averages over energy, so counts and shares are approximate.", "A shell's centre is the mean energy of the middle 80% of its filled states, over all its element's atoms, and its marks are the means around their 10% and 90% points. Its count includes its share of the bonds, so a formally empty shell has one too.", "Energies are from the Fermi level, and states are counted down to −12 eV, or −17 for La 5d, Te 5s and Te 5p. A shell may have gaps between its marks, so its centre is a mean and needn't be a level. Weight in a distant band can pull a mark far out, and the centre too.", "Densities of states are of both spins, and are converged to about 5%, except beside narrow peaks and in dips. Those at the Fermi level are averaged over about 0.1 eV, so beside a steep edge they take in its tail.", "The rest of the states lies in shells that aren't named, such as most elements' outer s, or in no orbital, as between the atoms. Most metals' empty p shells aren't projected on, so their neighbours' counts and shares take in part of that weight.", "The d shell of La is wide enough to take in part of the neighbours' states, so its weight in the filled states and at the Fermi level can be too high.", "The f shell of La is empty in the free atom, so its count is mixed in from other states, and its weight in the filled states and at the Fermi level depends much on the projection.", "These states are calculated without spin–orbit coupling, which would split Te 5p."], "caution": "The crystal's structure or ground state is in some doubt; see the notes after the results.", "values": {"filled_shells": {"La 5d": {"electrons_per_atom": 2.4, "centre_eV": -1.59, "lower_mark_eV": -5.1, "upper_mark_eV": -0.3}, "La 4f": {"electrons_per_atom": 0.2, "centre_eV": -1.25, "lower_mark_eV": -3.8, "upper_mark_eV": -0.2}, "Co 3d": {"electrons_per_atom": 7.9, "centre_eV": -1.48, "lower_mark_eV": -1.9, "upper_mark_eV": -0.7}, "Te 5s": {"electrons_per_atom": 1.6, "centre_eV": -12.07, "lower_mark_eV": -12.3, "upper_mark_eV": -11.7}, "Te 5p": {"electrons_per_atom": 4.2, "centre_eV": -3.97, "lower_mark_eV": -4.7, "upper_mark_eV": -2.6}}, "states_at_the_fermi_level_per_eV_per_atom": 0.77, "mean_states_per_eV_per_atom_in_ranges_from_the_fermi_level": {"−1.5 to 0 eV": 1.04, "−0.3 to 0 eV": 0.74, "0 to 0.3 eV": 0.99, "0 to 1.5 eV": 1.19}, "shares_at_the_fermi_level_percent": {"La 5d": 69, "La 4f": 8, "Co 3d": 7, "Te 5p": 2, "the rest": 14}, "states_at_the_fermi_level_per_eV_per_atom_of_its_element": {"La 5d": 0.8, "La 4f": 0.096, "Co 3d": 0.47, "Te 5s": 0.012, "Te 5p": 0.075}}, "structure": {"cell": {"a": 8.778, "c": 4.016}, "sites": [["La", "3f", 0.4154, 0, 0], ["La", "3g", 0.7668, 0, 0.5], ["Co", "1a", 0, 0, 0], ["Te", "2d", "1/3", "2/3", 0.5]], "relaxed_in": "r²SCAN+rVV10", "starting_structure": "a calculated one from the Alexandria database"}, "ground_state": {"method": "r²SCAN+rVV10", "program": "our DFT code", "energy_above_hull_meV_per_atom": 37, "magnetic_order": "antiferromagnetic", "kind_of_order_is_decided_in_this_method": false}, "notes_on_the_results": {"notes": ["Within 1.5 eV of the Fermi level the density of states, per eV and atom and averaged over about 0.1 eV, is highest (2.06) at the lower end of that range. Within 1.5 eV of the Fermi level it is lowest (0.52) at −1.15 eV.", "The remaining notes are on the crystal's structure and ground state.", "The magnetic order is undecided, since the lowest states are too close to rank with confidence. DFT often gives a metal weak moments that the real one lacks, so this one's may not be real.", "In its magnetic order, a distortion strains the crystal by up to 0.2% and shifts atoms by up to 0.03 Å, which is averaged out in the structure that is given."]}, "run_times": {"this_property": ["Our DFT code, r²SCAN+rVV10 single point with density of states (18 atoms, 108 k-points, 640-point k-mesh for the density of states, spin-polarised): 17 min on 32 vCPUs (AMD EPYC).", "Our DFT code, r²SCAN+rVV10 single point with density of states (18 atoms, 312 k-points, 640-point k-mesh for the density of states, spin-polarised): 34 min on 16 vCPUs (AMD EPYC).", "Together these used 18 vCPU-hours."]}}